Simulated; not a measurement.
{"formula": "SrMo2(PO4)3", "space_group": "R-3c", "property": "surface energy and work function", "of": {"face": "(0 0 0 1)", "terminations": ["Mo, with 3 O at 1.09 Å beneath it as cut", "Mo, with Sr at 0.45 Å and 3 O at 1.09 Å beneath it as cut"]}, "method": {"name": "r²SCAN on a slab", "program": "dft"}, "notes": ["The cut isn't flat, but goes round some atoms.", "The cut breaks 9.1 Mo–O (2.07 to 2.09 Å) and 4.6 Sr–O (2.56 to 2.57 Å) bonds per nm², for the two new faces together.", "The slab's two sides differ, so its energy and stress are their means, and any pair of numbers is in the order of the terminations.", "The slab is bare and stoichiometric. A learned potential (PET-OMat) chose its cut and starting positions, from which r²SCAN relaxed it, with its middle held.", "The remaining notes are on the crystal's structure and ground state.", "Without a U, r²SCAN can turn an insulating oxide or halide with moments into a metal.", "r²SCAN can give a metal moments that are too large, or that the real one lacks, and can choose the wrong order."], "caution": "Some of these results are doubtful; see the notes after them.", "structure": {"cell": {"a": 8.702, "c": 22.944}, "sites": [["Sr", "6b", 0, 0, 0], ["Mo", "12c", 0, 0, 0.1472], ["P", "18e", 0.2891, 0, 0.25], ["O", "36f", 0.0232, 0.1913, 0.9118], ["O", "36f", 0.027, 0.2085, 0.1946]], "relaxed_in": "r²SCAN", "starting_structure": "a calculated one from the Materials Cloud three-dimensional crystals database, as copied in the data set Massive Atomic Diversity", "slab": {"atoms": 72, "thickness_A": 15.3, "surface_cell": {"a": 8.68, "b": 8.72, "gamma": 60.1}}}, "values": {"mean_surface_energy_J_per_m2": null, "work_function_eV": null}, "ground_state": {"method": "r²SCAN", "program": "dft", "energy_above_hull_meV_per_atom": 10, "magnetic_order": "ferromagnetic", "kind_of_order_is_decided_in_this_method": false}, "notes_on_the_results": {"notes": ["The slab, or the cell that it's set against, may not have kept the crystal's state of spins and orbitals. So its figures are unreliable, and none is given as a value.", "In r²SCAN+U (U = 2.7 eV on Mo) the crystal has a gap of 1.39 eV. Here it's relaxed and cut without the U, since our slabs can't be started from the orbitals that it fills with one. The slab's d or f electrons may still have settled in other orbitals than the crystal's, which isn't checked directly.", "The remaining notes are on the crystal's structure and ground state.", "The magnetic order is undecided, since the lowest states are too close to rank with confidence.", "A distortion to a lower symmetry strains the crystal by up to 0.4% and shifts atoms by up to 0.04 Å, which is averaged out in the structure that is given.", "The ground state's Fermi level lies about 0.2 eV below a gap of about 1.6 eV, with 2 holes between them for every 36 atoms."], "on_the_method": {"known_error": "None applies, since it gives no value."}}, "run_times": {"this_property": ["The learned potential PET-OMat, first guess at the structure, which DFT may not use (36 atoms): 9 s on 4 vCPUs (AMD EPYC).", "The learned potential PET-OMat, screening and relaxations of candidate slabs, 4 runs: from 2.6 min (at most 96 atoms, 1 face) to 19 min (at most 200 atoms, 10 faces) on 16 vCPUs, summing to 29 min.", "r²SCAN relaxation in a fixed cell, 4 runs (spin-polarised, cell with vacuum): from 71 min (72 atoms, 20 k-points, 12 steps) to 2.7 h (72 atoms, 25 k-points, 14 steps) on 16 vCPUs, summing to 7.5 h.", "r²SCAN single point (108 atoms, 35 k-points, spin-polarised, cell with vacuum): 7.4 min on 32 vCPUs (Intel Xeon).", "r²SCAN single point, 6 runs (spin-polarised): from 6.4 min (36 atoms, 462 k-points) to 69 min (72 atoms, 49 k-points, cell with vacuum) on 16 vCPUs, summing to 2.8 h.", "r²SCAN single point with band energies (72 atoms, 42 k-points, bands at 14 k-points, spin-polarised, cell with vacuum): 20 min on 16 vCPUs (Intel Xeon).", "Together these used 181 vCPU-hours.", "These runs were for 4 cuts of its faces together."]}}